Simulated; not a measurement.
{"formula": "La3SbP2", "space_group": "Immm", "property": "electric field gradients and quadrupole couplings", "method": {"name": "r²SCAN+rVV10", "program": "dft", "known_error": "In our tests on 74 crystals, 83 quadrupole couplings of various elements lay typically 10% from the measured ones, and within 25% four times in five, though small ones can be far off."}, "notes": ["The gradients are for atoms at rest. Vzz is the tensor's principal value of largest size. A coupling is the size of eQVzz/h, for the isotope's tabulated quadrupole moment Q (Stone, IAEA, INDC(NDS)-0833, 2021). A site's number counts its element's sites in the structure's order.", "Spin–orbit coupling is left out, which can move the gradients at and beside Sb. In our tests it moved some heavy elements' by next to nothing, and Bi's in Bi₂Se₃ by over half."], "caution": "Some of these results are doubtful; see the notes after them.", "structure": {"cell": {"a": 4.365, "b": 6.247, "c": 13.204}, "sites": [["La", "2a", 0, 0, 0], ["La", "4i", 0, 0, 0.3205], ["Sb", "2d", 0.5, 0, 0.5], ["P", "4j", 0.5, 0, 0.1648]], "relaxed_in": "r²SCAN+rVV10", "starting_structure": "a calculated one from the Alexandria database"}, "values": {"sites": {"La1": {"Vzz_1e21_V_per_m2": -1.37, "asymmetry": 0.33, "isotope": "139La", "quadrupole_coupling_size_MHz": 6.83, "highest_NQR_line_MHz": 1.45}, "La2": {"Vzz_1e21_V_per_m2": 2.77, "asymmetry": 0.37, "isotope": "139La", "quadrupole_coupling_size_MHz": 13.8, "highest_NQR_line_MHz": 2.92}, "Sb": {"Vzz_1e21_V_per_m2": -2.16, "asymmetry": 0.66, "Vzz_axis": "along b (towards a neighbouring La)", "isotope": "121Sb", "quadrupole_coupling_size_MHz": 28.3, "highest_NQR_line_MHz": 7.92}, "P": {"Vzz_1e21_V_per_m2": 0.9, "asymmetry": 0.1}}}, "ground_state": {"method": "r²SCAN+rVV10", "program": "dft", "energy_above_hull_meV_per_atom": 45, "magnetic_order": "none"}, "notes_on_the_results": {"notes": ["By Löwdin's projections, Sb's p orbital along the axis of Vzz holds 1.28 electrons, and the two across it 1.29 each on average. These counts move charge from anions to cations, so they compare only between sites with like neighbours, and to about 0.03 electron. In our tests an imbalance of under 0.2 electron followed the gradient poorly.", "At La1, La2 and P, a coarser mesh of k-points may change the gradient by up to a quarter, or by 0.04 × 10²¹ V/m² where it is small."]}, "run_times": {"this_property": ["r²SCAN+rVV10 single point with electric field gradients, 2 runs (6 atoms): 10 s (1,080 k-points) and 17 s (2,560 k-points) on 16 vCPUs (AMD EPYC).", "r²SCAN+rVV10 single point (6 atoms, 480 k-points): 32 s on 4 vCPUs (Intel Xeon).", "Together these used 9.3 vCPU-minutes."]}}